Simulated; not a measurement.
{"formula": "Mg2Ge0.971C0.029", "space_group": "Fm-3m", "property": "random alloy", "of": {"alloy": "Mg2Ge1-xCx", "x": 0.029}, "method": {"name": "r²SCAN on a special quasirandom cell of 105 atoms, at 0 K and without the entropy of mixing; the gap is HSE06's without spin–orbit coupling, self-consistent on one k-point, plus what a dense mesh adds in the end members, and with degenerate band edges averaged", "program": "The DFT code, and icet 4.0 for the arrangement", "known_error": "In our tests on 27 semiconductors to which it gave under 1 eV, HSE06 missed the measured gap by 0.2 eV on average."}, "notes": ["In our tests two codes' mixing energies differed by up to 1.3 meV per atom, which here would be 0.14 eV in the interaction parameter.", "The cell holds a single C atom, so it shows an isolated impurity and no clusters.", "The distances are means over each shared site's 8 nearest atoms."], "structure": {"cell": {"a": 6.343}, "sites": [["Mg", "8c", 0.25, 0.25, 0.25], [{"Ge": 0.971, "C": 0.029}, "4a", 0, 0, 0]], "relaxed_in": "r²SCAN", "starting_structure": "one between the relaxed Mg2Ge and Mg2C, both begun in the structure of Mg2Ge, which is a measured one from the Crystallography Open Database"}, "values": {"band_gap_eV": 0.52, "band_gap_with_spin_orbit_eV": 0.46, "gap_type": "indirect", "valence_top_at": "Γ", "conduction_bottom_at": "X", "least_direct_gap_at_the_points_calculated_eV": 1.7, "bowing_at_this_x_eV": 0.69, "end_members_gaps_in_this_structure_eV": {"Mg2Ge": 0.51, "Mg2C": 1.4}, "mixing_energy_meV_per_atom": 11.7, "interaction_parameter_eV_per_shared_site": 1.262, "formation_energy_eV_per_atom": -0.325, "density_g_per_cm3": 3.11, "volume_Å3_per_atom": 21.27, "volume_above_vegards_law_percent": 0.1, "mean_nearest_neighbour_distances_Å": {"Mg–Ge": 2.75, "Mg–C": 2.56}}, "ground_state": {"method": "r²SCAN", "program": "dft", "energy_above_hull_meV_per_atom": 16}, "notes_on_the_results": {"notes": ["The gap with spin–orbit coupling is HSE06's, less the 0.06 eV that the coupling takes from r²SCAN's gap in this cell.", "Among measured and predicted phases the hull is of Mg2Ge (Fm-3m), Mg and C, and lies 4 meV per atom below the end members in this structure, from which the mixing energy is taken.", "The structure is the supercell's average, in Mg2Ge's symmetry, and the atoms lie up to 0.20 Å from its sites. A learned potential took the relaxation's first steps, and DFT finished it.", "The formation energy is relative to hcp Mg, diamond Ge and graphite."]}, "run_times": {"this_property": ["The learned potential PET-MAD, first guess at the structure, which DFT may not use, 2 runs (3 atoms): 13 to 15 s each on 4 vCPUs (AMD EPYC).", "r²SCAN single point, 3 runs (3 atoms): from 5 s (5×5×5 k-mesh, spin-polarised) to 7 s (280 k-points) on 4 vCPUs (AMD EPYC), summing to 17 s.", "r²SCAN relaxation (3 atoms, 7×7×7 k-mesh, 2 steps): 5 s on 4 vCPUs (AMD EPYC).", "r²SCAN single point with band energies, 3 runs (3 atoms, 7×7×7 k-mesh): from 2 s (bands at 11 k-points) to 5 s (bands at 72 k-points) on 4 vCPUs (AMD EPYC), summing to 10 s.", "r²SCAN single point, 3 runs (3 atoms): from 4 s (1,024 k-points) to 5 s (280 k-points) on 4 vCPUs (AMD EPYC), summing to 14 s.", "r²SCAN relaxation (3 atoms, 6×6×6 k-mesh, 5 steps): 5 s on 4 vCPUs (AMD EPYC).", "r²SCAN relaxation (105 atoms, 2×2×2 k-mesh, 4 steps): 2.1 min on 16 vCPUs (AMD EPYC).", "r²SCAN single point with band energies, 5 runs (3 atoms): from 3 s (6×6×6 k-mesh, bands at 19 k-points) to 5 s (35 k-points, bands at 2 k-points) on 4 vCPUs (AMD EPYC), summing to 20 s.", "r²SCAN single point with band energies (105 atoms, 1 k-point, bands at 4 k-points): 34 s on 16 vCPUs (AMD EPYC).", "The learned potential PET-MAD, relaxations of the shaken end members, with the choice of their supercell (105 atoms): 54 s on 4 vCPUs (AMD EPYC).", "HSE06 single point with band energies, 4 runs (3 atoms, bands at 2 k-points): from 5 s (35 k-points) to 9 s (6×6×6 k-mesh) on 16 vCPUs (AMD EPYC), summing to 29 s.", "icet and the learned potential PET-MAD, search for a special quasirandom structure, and its relaxation to start DFT from (105 atoms): 44 s on 4 vCPUs (AMD EPYC).", "r²SCAN+SOC single point with band energies, 2 runs (3 atoms, 35 k-points, bands at 2 k-points): 6 s each on 4 vCPUs (AMD EPYC).", "r²SCAN+SOC single point with band energies (105 atoms, 1 k-point, bands at 2 k-points): 1.8 min on 16 vCPUs (AMD EPYC).", "HSE06 single point with unfolded bands (105 atoms, 1 k-point, bands at 2 k-points): 20 min on 32 vCPUs (AMD EPYC).", "Together these used 12 vCPU-hours.", "Its runs, timed or not, include those on its pure end members."]}}